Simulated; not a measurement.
{"formula": "Fe14RhIr", "space_group": "P4/mmm", "property": "magnetic moments under pressure", "method": {"name": "r²SCAN, from cells of slightly less and more volume with the shape and atoms relaxed, at 0 K", "program": "dft", "known_error": "In our tests of r²SCAN on three strongly magnetic metals, the net moment's fall with pressure was within 12% of the measured one in two of them, but three times too small in YFe₂, and in 29 crystals whose d ln m/d ln V was 1 or more, another meta-GGA found no magnetic order in half, and typically differed by a factor of two in the rest."}, "notes": ["The values leave out spin–orbit coupling.", "The remaining notes are on the crystal's structure and ground state.", "r²SCAN puts the magnetic metals Cr, Fe and Co too low in energy beside many of their compounds, so one that has been made can seem unstable, most of all where that element is among its competing phases.", "The magnetic orders were compared without spin–orbit coupling, which is strong on Rh and Ir, and can change which is lowest.", "r²SCAN can give a metal moments that are too large, or that the real one lacks, and can choose the wrong order."], "caution": "Some of these results are doubtful; see the notes after them.", "structure": {"cell": {"a": 5.793, "c": 5.807}, "sites": [["Fe", "1a", 0, 0, 0], ["Fe", "1c", 0.5, 0.5, 0], ["Fe", "2e", 0, 0.5, 0.5], ["Fe", "2f", 0, 0.5, 0], ["Fe", "8r", 0.2495, 0.2495, 0.2445], ["Rh", "1b", 0, 0, 0.5], ["Ir", "1d", 0.5, 0.5, 0.5]], "relaxed_in": "r²SCAN", "starting_structure": "a calculated one from the Alexandria database"}, "values": {"log_moment_slope_with_log_volume": 0.54, "hydrostatic_bulk_modulus_GPa": 189}, "ground_state": {"method": "r²SCAN", "program": "dft", "energy_above_hull_meV_per_atom": 5, "magnetic_order": "ferromagnetic"}, "notes_on_the_results": {"notes": ["With 2% less and more volume (steps of 0.02 in ln V), and the shape and atoms relaxed, in the same magnetic order, the pressure changes by +3.96 and −3.58 GPa, which is a bulk modulus of 189 GPa. Each 1% of volume changes a by 0.31% and c by 0.38%.", "The integral of the spin density's size, which is 2.77 μB per atom, changes by −1.07% when squeezed and by +1.08% when stretched, so d ln m/d ln V is 0.54. The net moment changes by −0.335 and +0.348 μB per formula unit.", "Its elastic constants didn't settle whether the structure is mechanically stable, and these results are for it with its symmetry kept."]}, "run_times": {"this_property": ["r²SCAN relaxation in a fixed cell, 7 runs (16 atoms, 432 k-points, spin-polarised): from 14 s (1 step) to 63 s (3 steps) on 16 vCPUs, summing to 4.5 min."]}}